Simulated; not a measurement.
{"formula": "FeScF6", "space_group": "R-3", "property": "effective masses", "method": {"name": "r²SCAN+U without spin–orbit coupling or phonons, as the bare bands' conductivity masses, averaged over each edge's carriers at 300 K", "program": "The DFT code and BoltzTraP2 26.3.1"}, "notes": ["A carrier's mass is the harmonic mean over directions.", "The distance to the next band is the least at one k-point, among the states within 0.1 eV of the edge.", "The moments are held in their order, which a real crystal may have lost at 300 K. Another order, even of nearly the same energy, can halve or double a heavy mass.", "Values are capped at 50 mₑ. A heavier mass is only rough, and the interpolation's noise can make it far too light.", "These masses can depend strongly on the U, and with the same U two codes differed by a quarter in one of our tests. Real carriers in such a crystal may hop as small polarons, which are left out.", "The remaining notes are on the crystal's structure and ground state.", "In our tests on five chlorides and bromides, the gap in r²SCAN with a U was up to 1.5 eV too narrow. We have tested no fluoride, whose gap may be several eV too narrow.", "r²SCAN+U can choose the wrong magnetic order, or give one to a crystal that really has none."], "caution": "Some of these results are doubtful; see the notes after them.", "structure": {"cell": {"a": 5.321, "c": 13.725}, "sites": [["Fe", "3a", 0, 0, 0], ["Sc", "3b", 0, 0, 0.5], ["F", "18f", 0.0712, 0.3258, 0.0816]], "relaxed_in": "r²SCAN+U (U = 2.5 eV on Fe)", "starting_structure": "a calculated one from the Open Quantum Materials Database"}, "values": {"electron_mass_mₑ": 39, "electron_masses_by_direction_mₑ": {"in the ab plane": 26, "along c": "over 50"}, "electron_density_of_states_mass_mₑ": 45, "effective_density_of_conduction_states_at_300_K_per_cm3": 7.5e+21, "distance_to_the_next_conduction_band_of_its_spin_eV": 0.0, "hole_mass_mₑ": 21, "hole_masses_by_direction_mₑ": {"in the ab plane": 15, "along c": "over 50"}, "hole_density_of_states_mass_mₑ": 21, "effective_density_of_valence_states_at_300_K_per_cm3": 2.4e+21, "distance_to_the_next_valence_band_of_its_spin_eV": 0.0}, "ground_state": {"method": "r²SCAN+U", "program": "dft", "energy_above_hull_meV_per_atom": 8, "magnetic_order": "antiferromagnetic"}, "notes_on_the_results": {"notes": ["Electrons: 26.1 mₑ in the ab plane and 6600 along c, with a harmonic mean of 39.1. Their density-of-states mass, with all bands and valleys, is 44.6 mₑ. At the edge's own wavevector, the next band of its spin lies 0.09 eV higher. Among the states within 0.1 eV of the edge, that vertical distance falls to zero.", "Holes: 15.2 mₑ in the ab plane and 110 along c, with a harmonic mean of 21.4. Their density-of-states mass, with all bands and valleys, is 21.2 mₑ. At the edge's own wavevector, the next band of its spin lies 0.12 eV lower. Among the states within 0.1 eV of the edge, that vertical distance falls to zero.", "The magnetic cell is twice as large as the crystal's primitive cell. That folds the bands, so the next band can be the same one, brought from another wavevector."], "on_the_method": {"known_error": "We have no test on magnets or on bands as narrow as its electrons' and holes', whose masses depend strongly on the functional and the U, and whose real carriers often hop as small polarons."}}, "run_times": {"this_property": ["r²SCAN+U single point with band energies, 4 runs (16 atoms, 196 k-points, spin-polarised): from 12 s (bands at 46 k-points) to 45 s (bands at 320 k-points) on 16 vCPUs (AMD EPYC), summing to 1.9 min.", "BoltzTraP2, band interpolation and Boltzmann transport (16 atoms, 10 bands, 185 irreducible k-points): 7 s on 4 vCPUs (AMD EPYC).", "Together these used 31 vCPU-minutes."]}}